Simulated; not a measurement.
{"formula": "Rb2BaPt2(CN)8", "space_group": "P4/mmm", "property": "spin–orbit splittings at the band edges", "method": {"name": "r²SCAN with spin–orbit coupling", "program": "dft", "known_error": "In our tests on 11 semiconductors with no atom heavier than tellurium, r²SCAN's split-off energies were typically 5% under the measured ones (in Carrier and Wei, arXiv:cond-mat/0403409), while its gaps are usually too narrow, and its spin splittings have had only one test against measurement (Sakano et al., arXiv:1205.3005)."}, "notes": ["The bands, and so the gap, were made self-consistent with spin–orbit coupling, with no atom moved.", "The crystal has an inversion, which with time reversal keeps every level twofold, so no band's spins are split.", "The remaining notes are on the crystal's structure and ground state.", "The gap in r²SCAN is typically 20 to 30% too narrow, by our tests.", "With spin–orbit coupling a gap in r²SCAN is usually too narrow, so it needn't be nearer the real one than the gap without."], "structure": {"cell": {"a": 7.819, "c": 6.968}, "sites": [["Rb", "2e", 0, 0.5, 0.5], ["Ba", "1a", 0, 0, 0], ["Pt", "2h", 0.5, 0.5, 0.2443], ["C", "8r", 0.3211, 0.3211, 0.2414], ["N", "8r", 0.216, 0.216, 0.2383]], "relaxed_in": "r²SCAN", "starting_structure": "a measured one from the Crystallography Open Database"}, "values": {"r²SCAN_gap_without_the_coupling_eV": 2.01, "r²SCAN_gap_with_the_coupling_eV": 1.86, "valence_top_at": "M", "conduction_bottom_at": "Γ", "valence_spin_splitting_meV": 0, "valence_spin_splitting_coefficient_α_eV_Å": 0, "conduction_spin_splitting_meV": 0, "conduction_spin_splitting_coefficient_α_eV_Å": 0}, "ground_state": {"method": "r²SCAN", "program": "dft", "energy_above_hull_meV_per_atom": 39, "magnetic_order": "none"}, "notes_on_the_results": {"notes": ["Without the coupling, neither edge is a threefold level that lies clear of the other bands, so no split-off energy is given."]}, "run_times": {"this_property": ["r²SCAN+SOC single point with band energies (21 atoms, 24 k-points, with a search for the band edges over many further k-points): 16 s on 16 vCPUs (AMD EPYC)."]}}